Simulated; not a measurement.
{"formula": "SrNi6P2", "space_group": "Cmmm", "property": "relaxed structure and formation energy", "method": {"name": "r²SCAN", "program": "dft", "known_error": "On magnetic metals in our tests, it missed measured formation enthalpies by 0.08 eV per atom and volumes by 2% on average. Its competing phases and elements may have used any of our builds. Put on one zero, their energies agreed within 0.13 meV per atom in nine of ten, but about one magnetic run in fifty ended in another state."}, "notes": ["A learned potential took the relaxation's first steps, and DFT finished it. No distortion of lower symmetry was looked for, except any that an order of spins or orbitals brings, so the crystal may be unstable against one.", "The hull is built from a list of measured and predicted phases of these elements, in the same method. Most of those were relaxed by a learned potential and then loosely by DFT, which in a few left the potential's cell as it was.", "In our tests the cohesive energies of 22 transition metals missed by 0.4 eV per atom on average, and a compound carries its elements' errors in proportion.", "The states at the Fermi level are averaged over about 0.1 eV.", "A label such as Ni1 counts that element's sites, in the structure's order.", "The formation energy is relative to fcc Sr (ferromagnetic in r²SCAN, unlike the real metal; the moments lower that metal by about 8 meV per Sr atom), ferromagnetic fcc Ni and black P (measured enthalpies usually start from red P or else from white P, which lies higher).", "Our list of phases has no other structure of this formula, so none was compared.", "r²SCAN can give a metal moments that are too large, or that the real one lacks, and can choose the wrong order."], "structure": {"cell": {"a": 5.284, "b": 5.641, "c": 8.478}, "sites": [["Sr", "2a", 0, 0, 0], ["Ni", "2c", 0.5, 0, 0.5], ["Ni", "2d", 0, 0, 0.5], ["Ni", "8m", 0.25, 0.25, 0.3229], ["P", "4l", 0, 0.5, 0.2057]], "relaxed_in": "r²SCAN", "before_relaxation": {"source": "a calculated one from the Alexandria database", "space_group": "P4/mmm", "cell": {"a": 3.834, "c": 8.71}, "sites": [["Sr", "1a", 0, 0, 0], ["Ni", "1b", 0, 0, 0.5], ["Ni", "1d", 0.5, 0.5, 0.5], ["Ni", "4i", 0, 0.5, 0.3182], ["P", "2h", 0.5, 0.5, 0.1977]]}}, "values": {"formation_energy_eV_per_atom": -0.459, "energy_above_hull_meV_per_atom": 91, "cohesive_energy_eV_per_atom": 4.51, "band_gap_eV": 0.0, "states_at_fermi_level_per_eV_per_atom": 0.65, "unenhanced_sommerfeld_coefficient_mJ_per_K2_per_mol_of_atoms": 1.53, "density_g_per_cm3": 6.59, "volume_Å3_per_atom": 14.04, "magnetic_order": "ferromagnetic", "kind_of_order_is_decided_in_this_method": true, "net_moment_μB_per_formula_unit": 1.8, "dimensions_of_bonding": 3, "is_polar": false, "nearest_neighbours_Å": {"Ni–P": 2.17, "Ni–Ni": 2.45, "Sr–P": 3.17}, "neighbours": {"Sr": "8 P (4 at 3.17 and 4 at 3.32 Å) [SrP₈ cube]", "Ni1": "12 Ni (8 at 2.45, 2 at 2.64 and 2 at 2.82 Å) and 2 P at 2.50 Å", "Ni2": "12 Ni (8 at 2.45, 2 at 2.64 and 2 at 2.82 Å) [distorted cuboctahedron]", "Ni3": "2 P at 2.17 Å (126° apart) and 6 Ni (4 at 2.45 and 2 at 2.64 Å)", "P": "5 Ni (4 at 2.17 and 1 at 2.50 Å) and 4 Sr (2 at 3.17 and 2 at 3.32 Å)"}, "shortest_distances_of_other_pairs_Å": {"Sr–Ni": 3.35, "Sr–Sr": 3.86}, "lowest_mixture_of_other_formulas": [{"formula": "SrNi5P3", "space_group": "Cmcm", "share_of_atoms": 0.5, "formation_energy_eV_per_atom": -0.764, "structure_is_from": "the Materials Project"}, {"formula": "Ni", "share_of_atoms": 0.333}, {"formula": "SrNiP", "space_group": "Cmce", "share_of_atoms": 0.167, "formation_energy_eV_per_atom": -1.005, "structure_is_by_analogy": true}], "energy_above_that_mixture_meV_per_atom": 91}, "notes_on_the_results": {"notes": ["The crystal's relaxation began in space group P4/mmm with 9 atoms in the primitive cell, and didn't keep that symmetry.", "Through its 8 P, Sr shares faces with 4 Sr, and edges with 4 Sr. That count leaves out Ni."]}, "run_times": {"relaxation_and_ground_state": ["The learned potential PET-OMat, first guess at the structure, which DFT may not use (9 atoms): 13 s on 4 vCPUs (AMD EPYC).", "r²SCAN single point, 6 runs (9 atoms): from 10 s (72 k-points, spin-polarised) to 27 s (648 k-points, spin-polarised) on 4 vCPUs (AMD EPYC), summing to 98 s.", "r²SCAN single point, 11 runs (spin-polarised): from 11 s (18 atoms, 200 k-points, light settings) to 2.6 min (36 atoms, 256 k-points) on 16 vCPUs (AMD EPYC), summing to 6.4 min.", "r²SCAN relaxation, 4 runs (spin-polarised): from 14 s (9 atoms, 294 k-points, 6 steps) to 7.2 min (36 atoms, 256 k-points, 12 steps) on 16 vCPUs (AMD EPYC), summing to 12 min.", "r²SCAN single point with band energies (9 atoms, 726 k-points, bands at 316 k-points, spin-polarised): 29 s on 16 vCPUs (AMD EPYC).", "Together these used 5.1 vCPU-hours."]}}